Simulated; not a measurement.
{"material": "amorphous SiO₂/largely crystalline HfO₂ with an oxide layer of 50% Ga and 50% Sc, at 3.6×10¹⁴ cations/cm²", "family": "thinner and thicker dipole layers between amorphous silica and largely crystalline hafnia", "design": {"dopant": "Sc", "codopant": "Ga", "share": 50, "cations": 4}, "added_cations_1e14_per_cm2": {"Ga": 1.81, "Sc": 1.81}, "method": "Learned potentials made this structure. NEP89 quenched the two films, and PET-MAD relaxed them, and then, with every mass set to 25 u, melted the middle of the stack at 5000 K, held it at 3200 K for 4.5 ps, cooled it to 1400 K in 9 ps and then to 100 K, and relaxed it. r²SCAN at 500 eV (PAW, Γ point, dipole correction) then relaxed it for up to 12 steps, towards 0.12 eV/Å. Atoms tagged 0 stayed where the potentials put them, and those tagged 2 moved as one body. The undoped stacks' and crystalline oxides' values were calculated beforehand in the DFT code, with the same PAW files. A threshold shift is the vacuum step of a blank, which is the same stack with a layer of HfO₂, less this stack's. The blank's layer has as many cations as this one. What HSE06 adds to the blank is taken from a blank with eight. No cell was tested for whether bonds still join the silica to the hafnia.", "check_against_measurements": "At this dose the method failed its check. With La, Al and Y, mean shifts from the blank were 0.165 V off, where predicting no shift gives 0.166, though the three came out in the measured order. From the stack with no layer, which wasn't the check's zero, they were 0.05 V off. The measured values were interpolated or scaled from other doses, and the other elements and quantities are unchecked at this one. No measured shift was compared for Ga. Measured with Sc alone, in other stacks: −0.05 V for a whole film of its oxide, with fixed charge taken out (Adachi et al., ECS Transactions 11(4), 157, 2007).", "limits": "There is no silicon channel, gate metal or fixed charge, and the layer was put at the interface by hand. The potentials have no explicit long-range electrostatics. PET-MAD's energies favour large dipoles more than r²SCAN's do, so it probably exaggerates differences between layers. The slab's free faces can set its gap. The melt's height is fixed by an assumed volume for each oxide, which the added thickness mostly repeats.", "note": "This is one small glass. Its step scatters from glass to glass by 0.6 to 1.2 V, depending on the layer, so only the mean of many is a prediction. A state's shares are as the DFT code divides it among the atoms, and another division would give other shares.", "zero_of_the_shifts": "The blank only adds HfO₂ to HfO₂, which should shift nothing, yet its vacuum step lies 0.21 ± 0.05 V from that of the stack with no layer, for an unknown cause. So the zero of these shifts is unsure by about that much, and those from the blank were mostly more negative than the measured ones. This layer's mean shift is negative from the blank and positive from the stack with no layer, so the calculation doesn't show which way it moves a threshold.", "threshold_shift_of_all_cells_V": {"mean": -0.055, "standard_error": 0.077, "cells": 127, "mean_from_the_stack_with_no_layer": 0.153}, "r2SCAN": {"vacuum_step_hafnia_less_silica_eV": -2.954, "slab_gap_eV": 3.721, "highest_filled_state_shares": {"Si": 0.03, "O": 0.96, "Hf": 0.0, "Sc": 0.0, "Ga": 0.0}, "lowest_empty_state_shares": {"Si": 0.0, "O": 0.4, "Hf": 0.6, "Sc": 0.0, "Ga": 0.0}, "threshold_shift_V": 1.553, "largest_force_left_eV_per_angstrom": 0.112, "dopants": {"Ga": {"effective_coordination_number": 3.76, "oxygen_bond_angstrom": 1.849, "share_of_its_oxygens_on_Si": 0.62, "share_of_its_oxygens_on_Hf": 0.38}, "Sc": {"effective_coordination_number": 3.72, "oxygen_bond_angstrom": 2.002, "share_of_its_oxygens_on_Si": 0.78, "share_of_its_oxygens_on_Hf": 0.33}}, "Si_O_Si_bridges": 38, "oxygens_on_one_Si": 20, "O_O_bonds": 0}, "structure_from_the_learned_potentials": {"cell_angstrom": [10.5, 10.5, 28.0], "elements": "Si O O Si Si Si Si O O Si Si O Si O O O O O O Si O O Si O O O O Si O Si O Si O O O O O O Si O O O Si O Si O Si Si O Si O Si Si O O Si O O O O O O O Si O Si O O O O O O O O O Hf Hf Hf O O O Hf O Hf O Hf O Hf Hf Hf O O O Hf O O Hf Hf O O Hf Hf O O O Hf O O Hf O O Hf O O O O O Hf Hf O O Hf O O Hf O O Hf Hf O O O O O O O O O O O Hf O O O O Sc O O O Sc O O Ga Ga", "tags": "0001100000110101011101100110010111110111010011111000110111100100101010101212122222122221221121121121212111221112112121221122122221112112112111221111111111", "positions_angstrom": [[0.76, 0.581, 6.109], [4.452, 4.374, 8.275], [8.65, 3.185, 6.998], [4.359, 5.012, 12.169], [9.346, 4.234, 10.778], [4.683, 7.5, 6.808], [5.706, 1.906, 6.201], [0.191, 9.733, 6.815], [2.17, 0.05, 5.456], [8.631, 1.666, 6.409], [7.118, 6.063, 11.001], [3.378, 7.64, 10.858], [9.533, 9.768, 7.958], [9.814, 2.836, 11.433], [4.379, 6.017, 6.195], [3.633, 4.367, 10.85], [1.183, 1.844, 7.034], [10.148, 10.071, 9.423], [7.758, 4.56, 10.96], [3.636, 9.765, 15.052], [5.341, 3.475, 5.936], [5.53, 9.878, 9.428], [8.325, 9.418, 15.37], [3.704, 10.429, 7.711], [3.813, 7.754, 8.164], [4.548, 9.974, 12.125], [10.213, 5.36, 11.571], [9.352, 4.511, 7.602], [2.787, 3.875, 6.298], [9.629, 2.39, 13.0], [4.206, 8.718, 5.818], [0.893, 1.49, 17.887], [9.333, 9.838, 12.274], [8.021, 0.075, 16.544], [0.298, 1.397, 13.518], [4.845, 8.749, 15.352], [7.197, 1.58, 5.658], [5.641, 5.902, 11.639], [3.16, 4.475, 9.324], [8.128, 6.911, 12.005], [8.646, 0.603, 7.651], [2.378, 5.889, 9.156], [1.56, 3.396, 7.245], [2.054, 3.38, 8.79], [2.817, 7.432, 9.364], [0.23, 7.336, 13.175], [9.766, 6.879, 11.919], [5.406, 0.055, 10.921], [10.171, 7.763, 10.645], [7.62, 7.162, 7.957], [9.89, 1.242, 5.415], [4.726, 0.668, 8.741], [7.965, 0.062, 12.678], [6.894, 0.164, 11.49], [8.622, 8.436, 7.954], [0.558, 9.029, 10.233], [7.153, 6.752, 9.499], [4.52, 1.338, 10.229], [5.338, 10.24, 17.329], [9.582, 4.357, 9.198], [0.354, 4.46, 6.966], [1.398, 9.654, 11.505], [4.675, 0.869, 5.481], [4.265, 4.461, 6.65], [7.494, 9.817, 14.048], [3.661, 10.243, 6.086], [1.606, 8.473, 9.138], [8.454, 5.859, 7.373], [4.384, 3.267, 16.682], [5.608, 1.663, 7.818], [7.673, 8.068, 15.962], [6.298, 7.531, 7.07], [2.11, 5.122, 18.114], [6.458, 1.54, 22.582], [4.572, 6.662, 16.9], [5.02, 1.539, 21.056], [6.231, 1.531, 17.311], [10.276, 5.034, 21.052], [6.133, 10.288, 20.77], [8.903, 5.033, 22.52], [3.607, 6.794, 20.577], [10.27, 1.539, 21.054], [0.25, 0.137, 17.293], [5.018, 8.54, 21.062], [3.605, 10.292, 20.574], [7.606, 10.288, 22.154], [8.865, 3.279, 20.569], [3.335, 6.738, 18.471], [7.608, 6.787, 22.155], [7.609, 3.284, 22.152], [1.18, 4.955, 15.031], [2.275, 1.255, 18.695], [3.647, 8.544, 22.534], [0.484, 4.867, 16.818], [9.704, 5.03, 18.895], [8.859, 6.789, 20.57], [3.609, 10.126, 18.391], [8.826, 10.262, 18.407], [1.206, 8.539, 22.582], [4.718, 1.654, 18.845], [2.356, 6.789, 22.159], [8.605, 3.298, 18.529], [6.142, 3.287, 20.761], [1.35, 2.895, 17.214], [10.182, 6.789, 17.002], [3.284, 3.26, 18.394], [0.892, 3.287, 20.761], [6.464, 5.035, 22.582], [0.871, 8.611, 16.918], [4.74, 8.396, 18.902], [6.686, 4.84, 15.293], [2.358, 3.287, 22.156], [6.769, 3.533, 17.931], [10.087, 8.609, 18.828], [0.885, 6.789, 20.768], [2.22, 8.467, 18.495], [0.883, 10.29, 20.768], [8.738, 6.99, 18.432], [2.354, 10.29, 22.158], [8.899, 8.539, 22.525], [6.676, 2.214, 15.461], [5.963, 8.252, 16.992], [3.649, 1.539, 22.531], [3.614, 3.285, 20.573], [5.744, 4.988, 16.965], [6.134, 6.79, 20.771], [1.212, 5.036, 22.582], [10.27, 8.54, 21.054], [5.025, 5.036, 21.058], [9.306, 3.685, 13.922], [8.201, 1.605, 13.096], [6.995, 6.302, 17.835], [8.855, 10.29, 20.568], [4.549, 4.933, 18.91], [7.646, 1.395, 18.718], [6.459, 8.538, 22.585], [10.125, 1.783, 18.91], [7.554, 8.734, 18.51], [1.206, 1.542, 22.583], [9.25, 3.688, 16.653], [1.833, 6.563, 14.147], [2.686, 9.914, 16.454], [3.652, 5.038, 22.527], [8.899, 1.534, 22.527], [2.573, 9.07, 13.878], [4.841, 2.574, 14.609], [2.021, 7.334, 15.967], [3.33, 5.956, 13.047], [4.744, 3.767, 13.126], [0.411, 9.961, 13.374], [4.052, 0.792, 14.704], [9.97, 9.243, 15.242], [3.085, 8.993, 12.007], [7.988, 3.583, 15.116]]}, "structure_after_r2SCAN": {"cell_angstrom": [10.5, 10.5, 28.0], "elements": "Si O O Si Si Si Si O O Si Si O Si O O O O O O Si O O Si O O O O Si O Si O Si O O O O O O Si O O O Si O Si O Si Si O Si O Si Si O O Si O O O O O O O Si O Si O O O O O O O O O Hf Hf Hf O O O Hf O Hf O Hf O Hf Hf Hf O O O Hf O O Hf Hf O O Hf Hf O O O Hf O O Hf O O Hf O O O O O Hf Hf O O Hf O O Hf O O Hf Hf O O O O O O O O O O O Hf O O O O Sc O O O Sc O O Ga Ga", "tags": "0001100000110101011101100110010111110111010011111000110111100100101010101212122222122221221121121121212111221112112121221122122221112112112111221111111111", "positions_angstrom": [[0.76, 0.581, 6.109], [4.452, 4.374, 8.275], [8.65, 3.185, 6.998], [4.326, 5.098, 12.119], [9.287, 4.216, 10.759], [4.683, 7.5, 6.808], [5.706, 1.906, 6.201], [0.191, 9.733, 6.815], [2.17, 0.05, 5.456], [8.631, 1.666, 6.409], [7.101, 6.09, 10.988], [3.266, 7.559, 10.822], [9.533, 9.768, 7.958], [9.666, 2.796, 11.434], [4.379, 6.017, 6.195], [3.583, 4.47, 10.818], [1.183, 1.844, 7.034], [10.124, 10.079, 9.426], [7.708, 4.576, 10.948], [3.413, 9.784, 14.93], [5.341, 3.475, 5.936], [5.571, 9.924, 9.461], [8.113, 9.335, 15.208], [3.704, 10.429, 7.711], [3.813, 7.754, 8.164], [4.503, 9.876, 12.088], [10.18, 5.322, 11.558], [9.352, 4.511, 7.602], [2.787, 3.875, 6.298], [9.569, 2.432, 13.023], [4.206, 8.718, 5.818], [0.541, 1.533, 17.69], [9.221, 9.979, 12.186], [7.762, 0.019, 16.322], [0.276, 1.475, 13.513], [4.669, 8.829, 15.201], [7.197, 1.58, 5.658], [5.619, 5.977, 11.632], [3.139, 4.498, 9.28], [8.122, 6.91, 12.005], [8.646, 0.603, 7.651], [2.32, 5.879, 9.041], [1.56, 3.396, 7.245], [2.054, 3.38, 8.79], [2.76, 7.406, 9.296], [0.2, 7.317, 13.156], [9.752, 6.843, 11.897], [5.318, 0.105, 10.932], [10.164, 7.752, 10.646], [7.62, 7.162, 7.957], [9.89, 1.242, 5.415], [4.726, 0.668, 8.741], [7.845, 0.146, 12.66], [6.743, 0.492, 11.555], [8.622, 8.436, 7.954], [0.531, 9.016, 10.191], [7.152, 6.773, 9.499], [4.386, 1.315, 10.215], [5.018, 10.298, 17.208], [9.582, 4.357, 9.198], [0.354, 4.46, 6.966], [1.352, 9.659, 11.466], [4.675, 0.869, 5.481], [4.265, 4.461, 6.65], [7.313, 9.687, 13.86], [3.661, 10.243, 6.086], [1.564, 8.465, 9.087], [8.454, 5.859, 7.373], [4.057, 3.291, 16.484], [5.608, 1.663, 7.818], [7.483, 8.009, 15.898], [6.298, 7.531, 7.07], [1.724, 5.126, 17.94], [6.032, 1.592, 22.371], [4.309, 6.709, 16.668], [4.594, 1.591, 20.845], [5.817, 1.627, 17.162], [9.849, 5.087, 20.841], [5.706, 10.34, 20.558], [8.476, 5.086, 22.309], [3.18, 6.847, 20.365], [9.844, 1.591, 20.842], [-0.059, 0.16, 17.112], [4.591, 8.593, 20.85], [3.178, 10.344, 20.362], [7.179, 10.34, 21.943], [8.438, 3.331, 20.357], [2.947, 6.801, 18.142], [7.182, 6.839, 21.943], [7.182, 3.336, 21.941], [1.117, 5.01, 14.904], [1.91, 1.311, 18.515], [3.22, 8.596, 22.323], [0.167, 4.875, 16.565], [9.322, 5.087, 18.7], [8.432, 6.841, 20.358], [3.248, 10.18, 18.213], [8.472, 10.312, 18.189], [0.78, 8.592, 22.37], [4.331, 1.723, 18.666], [1.929, 6.841, 21.947], [8.245, 3.35, 18.32], [5.715, 3.34, 20.55], [1.003, 2.916, 16.986], [9.904, 6.798, 16.798], [2.902, 3.335, 18.188], [0.465, 3.339, 20.55], [6.037, 5.087, 22.37], [0.542, 8.627, 16.802], [4.37, 8.413, 18.676], [6.469, 4.864, 15.149], [1.931, 3.339, 21.944], [6.395, 3.592, 17.796], [9.728, 8.643, 18.601], [0.458, 6.841, 20.557], [1.858, 8.561, 18.39], [0.456, 10.342, 20.556], [8.399, 7.016, 18.182], [1.927, 10.342, 21.947], [8.472, 8.591, 22.313], [6.336, 2.238, 15.304], [5.688, 8.301, 16.868], [3.222, 1.592, 22.319], [3.187, 3.338, 20.361], [5.438, 5.026, 16.753], [5.707, 6.842, 20.559], [0.785, 5.088, 22.37], [9.843, 8.592, 20.843], [4.598, 5.088, 20.846], [9.176, 3.768, 13.868], [8.178, 1.596, 13.316], [6.643, 6.322, 17.703], [8.428, 10.342, 20.356], [4.151, 4.998, 18.679], [7.288, 1.436, 18.472], [6.032, 8.59, 22.373], [9.759, 1.831, 18.696], [7.205, 8.782, 18.369], [0.78, 1.594, 22.371], [8.916, 3.7, 16.47], [1.823, 6.655, 14.136], [2.413, 9.913, 16.284], [3.226, 5.09, 22.315], [8.472, 1.586, 22.316], [2.412, 8.978, 13.808], [4.511, 2.593, 14.454], [1.855, 7.289, 16.081], [3.325, 6.009, 13.074], [4.699, 3.812, 13.025], [0.303, 10.032, 13.269], [3.725, 0.809, 14.529], [9.763, 9.211, 15.082], [3.017, 8.936, 11.932], [7.703, 3.549, 14.889]]}, "run_times": ["melt and quench of 2 cells with the learned potential PET-MAD, 64 runs (154 atoms): 1,962 to 5,348 s each on 4 vCPUs (AMD EPYC, Intel Xeon).", "r²SCAN relaxation, 128 runs (154 atoms): 89 to 797 s each on 16 vCPUs (AMD EPYC, Intel Xeon).", "HSE06 single point, 4 runs (154 atoms): 390 to 873 s each on 16 vCPUs (AMD EPYC, Intel Xeon)."]}